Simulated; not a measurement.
{"subject": "Diffusion of one Pd adatom on Si(111), with one CH₃ on each top Si atom", "series": ["Adatoms on Si(111), with one CH₃ on each top Si atom, in which the adatom changes"], "substrate": "The cell has C₉H₃₆Si₅₄ and one adatom, in 11.53 × 11.53 Å at 120°, and is 26.4 Å high. The slab was cut from the bulk crystal, with 3 bilayers and an H-capped back. The lowest bilayer and its H are held. Its lattice constants are r²SCAN+rVV10's. The clean slab was relaxed in each semilocal method, also from one random shake, which found nothing lower by over 0.02 eV.", "method": {"r²SCAN+rVV10": "Plane-wave PAW in the DFT code, with a cutoff of 510 eV (the middle of a smooth one), 2 × 2 k-points centred on Γ, Gaussian smearing of 0.01 eV extrapolated to zero, and a dipole correction. Spin is collinear, with a free moment. Each site and saddle is converged to 0.03 eV/Å on DFT's own forces, and each saddle's DFT curvature along its path is negative or nearly zero, unless a doubt says otherwise. Forces had an SCF tolerance of 1e-6 eV an atom, which is looser than the default. Each energy had the default, and the program's search for lower electronic states.", "rev-vdW-DF2": "Converged in the same way in the same cell, with a cutoff of 510 eV. Its points began at r²SCAN+rVV10's, and it had no search of its own for other sites or paths.", "PBEsol": "Converged in the same way in the same cell, with a cutoff of 510 eV. Its points began at r²SCAN+rVV10's, and it had no search of its own for other sites or paths.", "HSE06+D3(BJ)": "Single points on r²SCAN+rVV10's structures, at 510 eV, with the search for lower electronic states. D3 has its published weights, under which its coefficients can jump along a path, so the barriers are HSE06's without it. Only each route's highest saddle was repeated.", "search": "The learned potential PET-MAD-S v1.6.0, corrected to this case's 55 r²SCAN+rVV10 points, proposed the structures. From 8 unlike places it found 0 sites and traced 0 paths between sites. Exchange with the surface's atoms isn't covered. Every energy here is DFT's, but which sites a saddle joins, and the stability of each point in other directions, rest on that corrected potential. Two uncorrected potentials also relaxed starts on and between the surface's caps, and gave no new low site. Routes that stop at a minimum beneath the surface weren't sought.", "left_out": "The energies have no zero-point or thermal part, and no spin–orbit coupling. The cell is neutral, and the surface has no defects but those named."}, "known_errors": ["Against 87 measured barriers on flat faces, mostly of metals, r²SCAN+rVV10's median error is 26% (0.08 eV), more often too high than too low, which misses our mark of 20%. Between cases that share an adatom or a substrate and differ by over 0.1 eV, it has the right order in 169 of 186 pairs, with a mean error of 47% of the mean difference. The measurements have errors too, and those of different laboratories sometimes differ severalfold. Only 9 of them aren't on metals (Ge(001), Si(001), TiO2(110), graphene), and there the median error is 31% (0.09 eV), or 26% in PBEsol.", "Against 26 measured adsorption energies of metal atoms, nearly all on metals, r²SCAN+rVV10's median error is 26% (0.53 eV; always guessing the measured median gives 15%), and it binds too strongly in 21. That misses our mark of 10%.", "A harder search from other starts, begun on another potential, was made for 19 random cases of this sort (4 slower ones, on the less symmetric faces above all, had not ended, and may do worse). It changed 1 of 18 barriers by over 0.03 eV (+0.12 eV), and 3 more had a value in only one of the searches. Rearranged structures are only met by chance, and it met one over 0.1 eV below the usual search's lowest in 4 of those cases. In one its lowest site was 0.1 eV (3%) lower.", "Thicker or wider slabs of this sort weren't tried with an adatom."], "meanings": "An adsorption energy is from the clean slab and the free atom, and is negative where the atom binds. A barrier for hopping is the highest saddle on the lowest route that was found from the adatom's lowest site to a copy of it, less that site's energy. A structure counts as rearranged, and not as a site, if an atom of the slab has left its place, or if the adatom lies over 2 Å below where it would touch the slab from above (by covalent radii). The capping C isn't counted in that height, so a site may lie between the caps or under them. At a site no such C has come off the slab. Hydrogen isn't counted in that height, and at a site the hydrogens may have turned, and one may have left its atom, by up to 4.2 Å.", "energies_eV": {"adsorption energy in a structure with a surface bond to H opened": {"r²SCAN+rVV10": -1.641, "rev-vdW-DF2": -1.32, "PBEsol": -1.998}, "adsorption energy in the rearranged structure": {"r²SCAN+rVV10": -3.547, "rev-vdW-DF2": -3.045, "PBEsol": -3.947, "HSE06+D3(BJ)": -3.149}}, "not_found": ["r²SCAN+rVV10 has no barrier for hopping in the easiest direction, as the starts that were followed sank or reacted on the learned potential."], "agreement_between_methods": ["The adsorption energy in a structure with a surface bond to H opened spans 0.678 eV among these 3 methods, or 41% of their mean size.", "They agree on the sign of each energy that more than one of them gives."], "sites_and_saddles_in_r²SCAN+rVV10": {"rearranged structure": {"place": "beneath the surface", "nearest_neighbours_A": "3 Si at 2.37, 3 Si at 2.50", "height_over_the_clean_slab's_outermost_atom_A": -3.33, "most_displaced_atom_of_the_slab_but_any_H_that_keeps_its_bond": "Si, by 0.14 Å", "adatom's_Hirshfeld_moment_muB": 0.0, "highest_filled_and_lowest_empty_level_at_the_sampled_k_points_from_the_vacuum_eV": {"r²SCAN+rVV10": [-3.74, -2.71], "HSE06+D3(BJ)": [-3.98, -2.52]}, "atoms_around_the_adatom_A": "Pd 0.00 0.00 0.00; Si -2.04 -1.18 0.26; Si 2.04 -1.18 0.26; Si 0.00 2.36 0.26; Si -1.97 1.13 1.06; Si 0.00 -2.27 1.06; Si 1.96 1.14 1.06; Si 0.00 0.00 -2.86; Si -1.95 -1.13 -2.10; Si 0.00 2.26 -2.10; Si 1.95 -1.13 -2.10; H 0.46 -1.32 3.33; H -1.37 0.26 3.33; H 0.91 1.06 3.33; C 0.01 -2.24 2.96; C -1.94 1.11 2.96; C 1.94 1.13 2.96; H -1.00 -2.30 3.37; H -1.49 2.02 3.37"}, "structure with a surface bond to H opened": {"found": "Apart from the search, by a relaxation that began with the atom inside such a bond. Here one C–H bond has gone from 1.09 to 2.26 Å, with that H 1.56 Å from the adatom. Any other method relaxed this structure.", "nearest_neighbours_A": "1 H at 1.56, 1 H at 2.02, 1 C at 2.03, 1 C at 2.43, 1 H at 2.53, 2 H at 2.64, 1 Si at 2.65, 1 Si at 2.69, 1 Si at 2.73", "height_over_the_clean_slab's_outermost_atom_A": -0.52, "most_displaced_atom_of_the_slab_but_any_H_that_keeps_its_bond": "H, by 1.17 Å, with its neighbours 1 Pd at 1.56 Å", "adatom's_Hirshfeld_moment_muB": 0.0, "atoms_around_the_adatom_A": "Pd 0.00 0.00 0.00; H 0.31 -0.21 1.52; H -1.76 -0.41 0.90; C 2.03 0.01 0.07; C -2.43 -0.02 0.10; H 0.26 -2.45 0.57; H 2.41 0.92 0.54; H 2.43 -0.86 0.58; Si -1.97 0.00 -1.78; Si 2.01 -0.01 -1.79; Si 0.02 1.13 -2.48; H 0.74 2.70 0.54; H -2.79 0.95 0.43; H -0.96 3.10 0.53; H -3.27 -0.71 0.12; C -0.08 -3.40 0.13; C 0.01 3.40 0.14; H -1.12 -3.55 0.45; Si 0.00 -3.32 -1.77; Si 0.01 3.36 -1.76; Si -1.92 -2.22 -2.56; Si 1.93 -2.22 -2.57"}}, "clean_surface": {"band_edges_on_a_Γ_centred_3x3_mesh_from_the_vacuum_eV": {"r²SCAN+rVV10": [-3.96, -2.72], "HSE06+D3(BJ)": [-4.23, -2.56]}, "the_same_at_the_k_points_of_the_adatom's_runs,_which_can_miss_the_edges": {"r²SCAN+rVV10": [-3.96, -2.73], "HSE06+D3(BJ)": [-4.23, -2.56]}}, "free_atom": {"moment_muB": {"r²SCAN+rVV10": 0.0, "rev-vdW-DF2": 0.0, "PBEsol": 0.0, "HSE06+D3(BJ)": 0.0}}, "run_times": ["r²SCAN+rVV10 relaxation of a clean slab (99 atoms): 86 s on 16 vCPUs (AMD EPYC).", "search for sites and paths on the learned potential PET-MAD-S v1.6.0 (100 atoms): 1,262 s on 8 vCPUs (AMD EPYC).", "r²SCAN+rVV10 single points that steer the search in the DFT code, 16 runs (100 atoms): 86 to 294 s each on 16 vCPUs (AMD EPYC, AMD EPYC 9755, Intel Xeon).", "search for sites and paths on the learned potential PET-MAD-S v1.6.0, corrected to the DFT points so far, 4 runs (100 atoms): 130 to 1,541 s each on 8 vCPUs (AMD EPYC, Intel Xeon).", "r²SCAN+rVV10 points that settle a minimum, and its search for lower states, in the DFT code, 5 runs (100 atoms): 198 to 1,006 s each on 16 vCPUs (AMD EPYC, Intel Xeon).", "r²SCAN+rVV10 points that settle a saddle, and its search for lower states, in the DFT code (100 atoms): 1,008 s on 16 vCPUs (Intel Xeon).", "search for sites between the caps, on the learned potential PET-MAD-S v1.6.0 (100 atoms): 188 s on 16 vCPUs (AMD EPYC).", "search for sites between the caps, on the learned potential PET-OMat-S v1.0.0 (100 atoms): 182 s on 16 vCPUs (AMD EPYC).", "r²SCAN+rVV10 single point of a clean slab, with the search for lower states, in the DFT code (99 atoms): 66 s on 16 vCPUs (AMD EPYC).", "r²SCAN+rVV10 states of a free atom in the DFT code (1 atoms): 108 s on 8 vCPUs (AMD EPYC).", "r²SCAN+rVV10 single point of a clean slab, for its band edges, in the DFT code (99 atoms): 8 s on one H200.", "rev-vdW-DF2 relaxation of a clean slab, 2 runs (99 atoms): 27 to 141 s each on 16 vCPUs (AMD EPYC).", "rev-vdW-DF2 points that settle a minimum, and its search for lower states, in the DFT code (100 atoms): 30 s on one H100.", "PBEsol relaxation of a clean slab, 2 runs (99 atoms): 20 to 105 s each on 16 vCPUs (AMD EPYC, Intel Xeon).", "PBEsol points that settle a minimum, and its search for lower states, in the DFT code (100 atoms): 39 s on one H100.", "rev-vdW-DF2 single point of a clean slab, with the search for lower states, in the DFT code (99 atoms): 82 s on 16 vCPUs (AMD EPYC).", "rev-vdW-DF2 states of a free atom in the DFT code (1 atoms): 38 s on 8 vCPUs (AMD EPYC).", "rev-vdW-DF2 points that settle a minimum, and its search for lower states, in the DFT code (100 atoms): 211 s on 16 vCPUs (AMD EPYC).", "PBEsol single point of a clean slab, with the search for lower states, in the DFT code (99 atoms): 137 s on 16 vCPUs (Intel Xeon).", "PBEsol states of a free atom in the DFT code (1 atoms): 21 s on 8 vCPUs (AMD EPYC).", "PBEsol points that settle a minimum, and its search for lower states, in the DFT code (100 atoms): 174 s on 16 vCPUs (AMD EPYC).", "HSE06+D3(BJ) single point of a clean slab, with the search for lower states, in the DFT code (99 atoms): 576 s on 32 vCPUs (AMD EPYC 9755).", "HSE06+D3(BJ) states of a free atom in the DFT code (1 atoms): 50 s on 8 vCPUs (Intel Xeon).", "HSE06+D3(BJ) single point of a clean slab, for its band edges, in the DFT code (99 atoms): 78 s on 32 vCPUs (AMD EPYC 9755).", "HSE06+D3(BJ) single points, with the search for lower states, in the DFT code (100 atoms): 28 s on one H100."]}